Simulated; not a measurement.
{"what": "The passage of one Ag atom through monolayer 1H-MoSe₂ with no defect.", "series": ["Metals through monolayer 1H-MoSe₂ with no defect (the metal changes)", "Ag through openings in monolayer 1H-MoSe₂ (the opening changes)", "Ag through sheets with no defect (the sheet changes)"], "method": "Plane-wave PAW DFT in our DFT code, with a smooth cutoff about 450 eV, Gaussian smearing of 0.01 eV, a dipole correction and a search for lower electronic states at each minimum and top. Structures, and every value that names no other method, are from r²SCAN+rVV10 on Γ alone, at its own lattice constant. The values of HSE06+rVV10, rev-vdW-DF2, RPBE are single points at those structures, and not their own minima or saddles. HSE06's rVV10 has our DFT code's own fitted damping. RPBE has no dispersion. Each value under energies includes the change that r²SCAN+rVV10 gave on a Γ-centred 3×3 k-mesh. The periodic cell is neutral, with one guest, and the sheet free-standing, with no substrate, metal film or field. Energies are static, with no zero-point or thermal terms, and with collinear spin and no spin–orbit coupling.", "search": "The learned potential PET-MAD-S 1.6 proposed the structures: it dropped the atom on up to ten spots of each face (or of one, where they're alike) and put it at 16 random places in the sheet, all within 2.5 Å of the cell's middle, and relaxed 8 ways through, of which 3 had their minima relaxed in DFT. The minima and tops given here were then relaxed in r²SCAN+rVV10, with every atom free and the cell fixed, the tops by a climbing elastic band. The atom was also dropped on any of the usual sites that those lacked in r²SCAN+rVV10 itself. The path is the lowest over all those hops, which may be joined through copies by symmetry. Hops that looked far lower than the highest weren't climbed. No path was tried on which the atom stays behind in place of one of the sheet's, so a lower route may exist. The landings and the path were chosen on the coarser k-mesh. In choosing the deepest minimum, one more within 0.15 eV of the lowest was also compared on the finer one.", "lab_check": "The barriers are unchecked, as we found no measured one for a metal's passage through a known opening. Against related measurements, mostly on supported sheets or bulk crystals, r²SCAN+rVV10 missed two of our marks. Taking a top under the free atom's energy plus 0.3 eV as passable, it gave 4 of 5 reported outcomes (3 of them inferred with DFT's help), but not the only one that was blocked, Au at bilayer silica. For K on graphene it gave a binding 46% (0.46 eV) stronger, and a height just over 7% lower, than those on graphite, against marks of 25% and 7%. It met our marks on 6 bond lengths in graphene's holes (1.2% off on average; 4 are EXAFS fits of N-doped carbon powders) and on adatoms' sites and magnetism (5 of 6 right, but not Co's site).", "known_errors": "The search can miss a lower path or minimum. A second one, with other random starts and twice the effort, moved 5 of 58 random cases' barriers by over 0.1 eV: one down by 0.4 eV (53%), and four up by 8 to 14%. Another learned potential led DFT to a barrier over 0.1 eV lower in 2 of 27 (by 4 to 5%), and to such a deeper minimum in 1 of 28 (by 7% of its binding). Cells about twice as large moved 10 barriers by 0.05 eV on average (1.5% of their mean, but 45% of the smallest), and their binding energies by up to 7%, though the cases that depend most on the k-mesh weren't among them. In 4 cases VASP, on the same structures, differed by up to 0.02 eV in the barrier (at most 8%) and up to 0.13 eV in the binding energy (29% of that one).", "definitions": "A minimum counts if the guest has pulled none of the sheet's atoms from its place, or else only where no other was found. A landing is the lowest such one that an atom dropped from that side relaxed into, which can lie within the sheet, or at which the proposed paths stopped at over 2.2 Å from the middle on that side, if the way from there has the same top. A barrier is the path's top over that landing, so it leaves out the energy to get away again afterwards. The binding energy is the free atom's and the empty sheet's, less that of the deepest minimum that counts, which needn't lie on the path. A height is over the sheet's middle plane, as that lies about the atom. The solid metal is fcc Ag.", "empty_sheet": {"cell": "Mo27Se54", "unstrained_lattice_constant_A": 3.304, "faces_are_alike": true, "widest_straight_channel_radius_to_the_nuclei_A": 1.91, "cell_moment_muB": {"r²SCAN+rVV10": 0.0, "HSE06+rVV10": 0.0, "rev-vdW-DF2": 0.0, "RPBE": 0.0}, "highest_filled_and_lowest_empty_level_from_the_upper_vacuum_eV": {"r²SCAN+rVV10": [-5.58, -4.01], "HSE06+rVV10": [-5.81, -3.87]}}, "free_atom_moment_muB": {"r²SCAN+rVV10": 1.0, "HSE06+rVV10": 1.0, "rev-vdW-DF2": 1.0, "RPBE": 1.0}, "energies": {"barrier_from_above_eV": {"r²SCAN+rVV10": 4.03, "HSE06+rVV10": 3.77, "rev-vdW-DF2": 4.17, "RPBE": 4.73}, "binding_energy_eV": {"r²SCAN+rVV10": 0.84, "HSE06+rVV10": 0.73, "rev-vdW-DF2": 0.69, "RPBE": 0.16}, "top_over_the_free_atom_eV": {"r²SCAN+rVV10": 3.19, "HSE06+rVV10": 3.04, "rev-vdW-DF2": 3.48, "RPBE": 4.57}, "deepest_minimum_over_the_solid_metal_eV": {"r²SCAN+rVV10": 2.32}, "top_over_the_solid_metal_eV": {"r²SCAN+rVV10": 6.35}}, "agreement": {"barrier_from_above": "The 4 functionals span 0.96 eV (24% of r²SCAN+rVV10's value), and agree on the sign.", "binding_energy": "The 4 functionals span 0.68 eV (81% of r²SCAN+rVV10's value), and agree on the sign.", "top_over_the_free_atom": "The 4 functionals span 1.53 eV (48% of r²SCAN+rVV10's value), and agree on the sign."}, "rates": {"about": "log₁₀ of the passages a second of an atom at the upper landing, by Arrhenius's law with an assumed, and not calculated, attempt frequency of 10¹³ per second. It leaves out getting away on the far side, and the atom's leaving by easier ways.", "at_100_C": {"r²SCAN+rVV10": -41.4, "HSE06+rVV10": -37.9, "rev-vdW-DF2": -43.3, "RPBE": -50.9, "spread_in_decades": 13.0}, "at_400_C": {"r²SCAN+rVV10": -17.2, "HSE06+rVV10": -15.2, "rev-vdW-DF2": -18.2, "RPBE": -22.4, "spread_in_decades": 7.2}}, "landing_from_above": {"height_A": 3.73, "nearest_neighbours_A": {"Se": [2.82, 2.82, 2.82]}, "guest_hirshfeld_moment_muB": 0.44, "guest_bader_charge_e": 0.19, "largest_move_of_a_sheet_atom_A": 0.02, "cell_moment_muB": {"r²SCAN+rVV10": 1.0, "HSE06+rVV10": 1.0, "rev-vdW-DF2": 1.0, "RPBE": 1.0}, "highest_filled_and_lowest_empty_level_from_the_upper_vacuum_eV": {"r²SCAN+rVV10": [-4.36, -3.95], "HSE06+rVV10": [-4.39, -3.76]}}, "top_of_the_path": {"height_A": -0.0, "nearest_neighbours_A": {"Se": [2.5, 2.5, 2.7, 2.7], "Mo": [2.54, 2.62, 2.87]}, "guest_hirshfeld_moment_muB": 0.03, "guest_bader_charge_e": 0.1, "sheet_bonds_opened": ["Mo–Se from 2.53 to 4.39 Å", "Mo–Se from 2.53 to 4.39 Å"], "sheet_bonds_made": ["Mo–Se from 4.16 to 2.63 Å", "Mo–Se from 4.16 to 2.63 Å"], "largest_move_of_a_sheet_atom_A": 1.64, "cell_moment_muB": {"r²SCAN+rVV10": 1.0, "HSE06+rVV10": 1.0, "rev-vdW-DF2": 1.0, "RPBE": 1.0}, "highest_filled_and_lowest_empty_level_from_the_upper_vacuum_eV": {"r²SCAN+rVV10": [-5.14, -4.59], "HSE06+rVV10": [-5.43, -4.46]}, "energy_of_bending_the_sheet_alone_eV": 5.69}, "path": {"about": "From above to below, in r²SCAN+rVV10, without the finer mesh. Energies count from the landing from above, and the images' include the smearing's entropy.", "steps": [{"minimum_eV": 0.0, "height_A": 3.73, "nearest_neighbours_A": {"Se": [2.82, 2.82, 2.82]}}, {"hop": "climbed", "top_eV": 3.98, "images_height_A": [3.73, 3.54, 2.51, 0.93, -0.0, -1.01, -2.61, -3.51, -3.73], "images_eV": [0.0, 0.1, 2.89, 3.81, 3.98, 3.81, 2.92, 0.11, 0.0], "images_cell_moment_muB": [1.0, 1.0, 1.0, 1.0, 1.0, 1.0, 1.0, 1.0, 1.0]}, {"minimum_eV": 0.0, "height_A": -3.73, "nearest_neighbours_A": {"Se": [2.82, 2.82, 2.82]}}], "higher_paths_tops_eV": [5.27]}, "structures": {"about": "Cartesian positions in Å, from r²SCAN+rVV10, of the guest and of 24 of the sheet's atoms about its way.", "cell": [[14.866, 8.583, 0.0], [-14.866, 8.583, 0.0], [0.0, 0.0, 17.0]], "empty": ["Mo 3.30 1.91 0.00", "Mo 0.00 1.91 0.00", "Se 1.65 0.95 1.66", "Se 1.65 0.95 -1.66", "Se 0.00 3.81 1.66", "Se 0.00 3.81 -1.66", "Mo -3.30 -3.81 0.00", "Se -1.65 -4.77 1.66", "Se -1.65 -4.77 -1.66", "Mo 0.00 -3.81 0.00", "Se 1.65 -4.77 1.66", "Se 1.65 -4.77 -1.66", "Mo -1.65 -0.95 0.00", "Se 0.00 -1.91 1.66", "Se 0.00 -1.91 -1.66", "Mo 1.65 -0.95 0.00", "Se 3.30 -1.91 1.66", "Se 3.30 -1.91 -1.66", "Mo -4.96 -0.95 0.00", "Se -3.30 -1.91 1.66", "Se -3.30 -1.91 -1.66", "Mo -3.30 1.91 0.00", "Se -1.65 0.95 1.66", "Se -1.65 0.95 -1.66"], "landing_from_above": ["Ag 0.00 0.00 3.75", "Mo 3.31 1.91 -0.01", "Mo 0.00 1.90 0.02", "Se 1.66 0.96 1.68", "Se 1.65 0.95 -1.64", "Se 0.00 3.82 1.67", "Se 0.00 3.81 -1.65", "Mo -3.30 -3.82 0.00", "Se -1.65 -4.78 1.66", "Se -1.65 -4.77 -1.66", "Mo 0.00 -3.83 -0.01", "Se 1.65 -4.78 1.66", "Se 1.65 -4.77 -1.66", "Mo -1.65 -0.95 0.02", "Se 0.00 -1.91 1.68", "Se 0.00 -1.90 -1.64", "Mo 1.65 -0.95 0.02", "Se 3.31 -1.91 1.67", "Se 3.30 -1.90 -1.65", "Mo -4.95 -0.95 0.00", "Se -3.31 -1.91 1.67", "Se -3.30 -1.90 -1.65", "Mo -3.31 1.91 -0.01", "Se -1.66 0.96 1.68", "Se -1.65 0.95 -1.64"], "top_of_the_path": ["Ag -0.64 -0.74 0.00", "Mo 3.33 1.88 0.00", "Mo 0.05 2.04 0.00", "Se 1.70 0.91 1.62", "Se 1.70 0.91 -1.62", "Se 0.01 3.88 1.69", "Se 0.01 3.88 -1.69", "Mo -3.39 -3.84 0.00", "Se -1.62 -4.67 1.63", "Se -1.62 -4.67 -1.63", "Mo 0.16 -3.85 0.00", "Se 1.78 -4.84 1.65", "Se 1.78 -4.84 -1.65", "Mo -3.12 -0.22 0.00", "Se 0.40 -2.10 1.82", "Se 0.40 -2.10 -1.82", "Mo 1.96 -1.09 0.00", "Se 3.53 -1.99 1.70", "Se 3.53 -1.99 -1.70", "Mo -5.37 -1.24 0.00", "Se -3.56 -1.98 1.71", "Se -3.56 -1.98 -1.71", "Mo -3.28 2.30 0.00", "Se -1.69 1.10 1.67", "Se -1.69 1.10 -1.67"]}, "run_times": ["relaxation with r²SCAN+rVV10 in our DFT code (3 atoms): 7 s on 8 vCPUs (AMD EPYC).", "starting structures, relaxed by the learned potential PET-MAD-S 1.6 (81 atoms): 41 s on 4 vCPUs (AMD EPYC).", "r²SCAN+rVV10 relaxations in our DFT code, with searches for lower electronic states, 6 runs (81 to 82 atoms): 140 to 394 s each on 16 vCPUs (AMD EPYC).", "a search for resting places and paths, by the learned potential PET-MAD-S 1.6 (82 atoms): 1,071 s on 8 vCPUs (AMD EPYC).", "r²SCAN+rVV10 climbing elastic band in our DFT code, with a search for lower electronic states at its top, 3 runs (82 atoms): 1,628 to 2,987 s each on 16 vCPUs (AMD EPYC).", "single points in our DFT code, with searches for lower electronic states, by r²SCAN+rVV10, rev-vdW-DF2, RPBE, 5 runs (1 to 82 atoms): 30 to 1,003 s each on 16 vCPUs (AMD EPYC, Intel Xeon, Intel Xeon 6975P-C).", "HSE06+rVV10 single point in our DFT code, started from r²SCAN+rVV10's, with searches for lower electronic states, 2 runs (82 atoms): 54 to 56 s each on one H200.", "single points in our DFT code, with searches for lower electronic states, by r²SCAN+rVV10 (81 atoms): 301 s on 16 vCPUs (AMD EPYC).", "HSE06+rVV10 single point in our DFT code, started from r²SCAN+rVV10's, with searches for lower electronic states, 2 runs (1 to 81 atoms): 14 to 45 s each on one H100.", "r²SCAN+rVV10 relaxation of the solid metal in our DFT code (1 atoms): 7 s on 8 vCPUs (AMD EPYC)."]}